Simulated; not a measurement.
{"formula": "Mo2Ni3Pt3", "space_group": "Immm", "property": "magnetic ground state among collinear orders", "method": {"name": "r²SCAN", "program": "dft", "known_error": "On metals of V to Ni other than oxides and halides in our tests, it told rightly whether a magnet has a net moment or is an antiferromagnet in 82 of 96, made strong magnets' net moments 14% too large on average, and gave moments to 13 of 22 that have no magnetic order. Its competing phases and elements may have used any of our builds. Put on one zero, their energies agreed within 0.13 meV per atom in nine of ten, but about one magnetic run in fifty ended in another state."}, "notes": ["The moments are spins alone, and a site's is that within a sphere whose radius is about 0.4 of its atom's shortest bond.", "A label such as Ni1 counts that element's sites, in the structure's order.", "The values with spin–orbit coupling rest on a further run, with no atom moved and the spins started along c. All the others leave it out.", "Moments that are too large can reverse the polarisation's sign, as they do in iron.", "In our tests r²SCAN made most magnetic metals' net moments too large, a few by over half. A weak moment can be several times too large, and even a large one may not be real."], "caution": "Some of these results are doubtful; see the notes after them.", "structure": {"cell": {"a": 3.665, "b": 3.788, "c": 15.659}, "sites": [["Mo", "4i", 0, 0, 0.2493], ["Ni", "2a", 0, 0, 0], ["Ni", "4j", 0.5, 0, 0.3747], ["Pt", "2c", 0.5, 0.5, 0], ["Pt", "4j", 0.5, 0, 0.1238]], "relaxed_in": "r²SCAN", "starting_structure": "a calculated one from the Alexandria database"}, "values": {"magnetic_order": "ferrimagnetic", "kind_of_order_is_decided_in_this_method": false, "net_moment_μB_per_formula_unit": 1.08, "magnetisation_T": 0.12, "site_moments_μB": {"Mo": 0.03, "Ni1": [0.76, -0.7], "Ni2": 0.42, "Pt1": 0.08, "Pt2": 0.08}, "spin_polarisation_at_fermi_level_percent": -12, "with_spin_orbit": {"sizes_of_spin_moments_μB": {"Ni": {"from": 0.35, "to": 0.7}}, "net_spin_moment_μB_per_formula_unit": 0.92}, "without_it_on_the_same_k_points": {"sizes_of_spin_moments_μB": {"Ni": {"from": 0.38, "to": 0.75}}, "net_spin_moment_μB_per_formula_unit": 1.0}, "list_of_orders": [{"order": "spins opposed in none of the Ni1–Ni2 pairs at 2.72 Å, none of the Ni2–Ni2 pairs at 3.66 Å, none of the Ni1–Ni1 pairs at 3.79 Å, none of the Ni2–Ni2 pairs at 3.90 Å and all at 4.72 Å", "energy_meV_per_magnetic_atom": -1.7}, {"order": "parallel spins", "energy_meV_per_magnetic_atom": 0}, {"order": "spins opposed in all of the Ni1–Ni2 pairs at 2.72 Å, all of the Ni2–Ni2 pairs at 3.66 Å, none of the Ni1–Ni1 pairs at 3.79 Å, none of the Ni2–Ni2 pairs at 3.90 Å and half at 4.72 Å (0.2 to 0.8 μB on Ni)", "energy_meV_per_magnetic_atom": 3.7}]}, "ground_state": {"method": "r²SCAN", "program": "dft", "energy_above_hull_meV_per_atom": 86}, "notes_on_the_results": {"notes": ["By their coarse meshes of k-points, the list's energies can be several meV off.", "The polarisation is averaged over about 0.1 eV, and is negative since it favours the minority spin.", "The magnetic order is undecided, since the lowest states are too close to rank with confidence. One of them has a net moment of 1.8 μB per formula unit, and the values are for another. Spins are opposed in half of the Ni1–Ni2 pairs at 2.73 Å and in none of the Ni1–Ni1 pairs at 3.66 Å.", "This is the lowest state found from 12 collinear starts. The list's distances and energies, per Ni, are from rougher runs with fewer k-points, on the structure relaxed from parallel spins. The order that ends lowest has half of Ni1–Ni2 at 2.72 Å, none of Ni2–Ni2 at 3.66 Å, all of Ni1–Ni1 at 3.79 Å, none of Ni2–Ni2 at 3.90 Å and none at 4.72 Å opposed. With the two compared states relaxed and with the full k-points, this state lies 2.2 meV per Ni below parallel spins. The order that is lowest in the list ends 3.9 meV per Ni above this one. The list leaves out further states, from +3.8 up."]}}